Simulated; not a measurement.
{"formula": "BaZn3Sn4O12", "space_group": "Im-3", "property": "point defect", "of": {"defect": "K on Ba's site"}, "method": {"name": "r²SCAN supercell at one k-point, searched from several starting structures in PBEsol, corrected for its size, and set against HSE06's band edges", "program": "VASP 6.6.1, with our DFT code for the band edges and the permittivity, and pydefect 0.10.1 for the correction", "known_error": "Twenty-four acceptors' levels were 0.26 eV from measured ones on average, and mostly too deep, and localised holes were up to 0.8 eV too deep; formation energies were 0.5 eV off for Schottky and Frenkel pairs, nearly all in halides, and a like calculation of neutral oxygen vacancies was 0.8 eV off."}, "notes": ["Charges from +1 to −1 were calculated, in a supercell of 80 atoms whose images lie 11.0 Å apart. There, at one mean-value k-point, away from Γ, VASP relaxed nine defect structures with PBEsol, and then, with r²SCAN, the best at each charge that the defect held. A relaxation stops, often at its first step in the second functional, once it is predicted to gain under 4 meV more in the first or 8 meV in the second, and that gain is counted. One that runs out of steps may have up to 50 meV left. The size correction (after Kumagai and Oba) uses a static permittivity of 22.", "This K has no valence electron left to give once the defect's charge is −1, so at +1 the further holes are on the host's atoms. Only the nearest neighbours are listed, so longer bonds may be left out. HSE06 often makes so wide a gap too narrow, by a few tenths of an eV or, in the widest, by over 2 eV, so levels may lie further from one edge or both than is given, and one just inside the true gap may be missed. The edges' error also passes into the formation energies of charged states, and of those with a shallow or localised carrier.", "The remaining notes are on the crystal's structure and ground state.", "The gap of an oxide of Zn, Cd, In or tetravalent Sn in r²SCAN is often half the real one."], "caution": "Some of these results are doubtful; see the notes after them.", "structure": {"cell": {"a": 7.794}, "sites": [["Ba", "2a", 0, 0, 0], ["Zn", "6b", 0, 0.5, 0.5], ["Sn", "8c", 0.25, 0.25, 0.25], ["O", "24g", 0, 0.1814, 0.3104]], "relaxed_in": "r²SCAN", "starting_structure": "a calculated one from the Alexandria database"}, "values": {"host_band_gap_eV": 2.95, "stable_charges": [1, 0, -1], "transition_levels": [{"charges": "+1/0", "above_valence_band_eV": null, "below_conduction_band_eV": null}, {"charges": "0/-1", "above_valence_band_eV": 0.78, "below_conduction_band_eV": 2.17, "kind": "hole localised at the defect"}], "formation_energy_with_fermi_level_at_valence_band_top_eV": {"+1": 1.09, "0": 1.12, "-1": 1.9}, "formation_energy_with_fermi_level_in_mid_gap_eV": 0.43, "growth_for_these_energies": {"favours_the_defect": "most", "chemical_potentials_from_elements_at_0_K_eV": {"K": -2.35, "Ba": -5.61}, "in_equilibrium_with": ["the phases into which the crystal would decompose, in its place", "O₂ gas at 1000 K and 1 bar", "solid SnO₂ from the Materials Project", "solid BaSnO₃ from the Materials Project", "solid K₂Sn₃O₇ from the Materials Project"]}, "unpaired_electrons": {"+1": 0, "0": 1, "-1": 0}}, "ground_state": {"method": "r²SCAN", "program": "our DFT code", "energy_above_hull_meV_per_atom": 79, "magnetic_order": "none"}, "notes_on_the_results": {"notes": ["Aligned by the mean electrostatic potential, HSE06's valence-band top lies 0.91 eV below r²SCAN's, and its conduction-band bottom 0.16 eV above r²SCAN's, whose gap is 1.89 eV with the supercell's settings. These values leave out spin–orbit coupling, which hardly changes the ground state's gap. Unless it is said below, a deep level stays put while those edges move, so its depth changes by that edge's shift.", "The level (+1/0) isn't settled, since if the localised hole comes out too deep, it comes out too near the valence band. The crossing (+1/−1) doesn't depend on that, and lies 0.41 eV above the valence-band top. At the level (0/−1) the hole is localised on and around one Zn (one with 4 O neighbours). Its energy is taken from the orbital that it empties, in the distorted cell with that orbital filled, since r²SCAN would spread it out, and moves with the valence-band top from r²SCAN to HSE06. In our tests holes that spread this far over their neighbours came out 0.2 to 0.3 eV too deep in a cell of the usual size.", "At a charge of −1, it has 12 O at 2.84 Å and 8 Sn at 3.34 Å, where Ba had 12 O at 2.80 Å and 8 Sn at 3.37 Å. At a charge of +1, it has 12 O at 2.59 to 3.02 Å and 8 Sn at 3.24 to 3.47 Å, where Ba had 12 O at 2.80 Å and 8 Sn at 3.37 Å. At a charge of 0 the defect has the localised hole. 33% of its orbital is on one Zn, with 52% in all on four O nearby. The Zn's 4 bonds to O, of 2.04 Å, shorten by 0.08 Å.", "These energies put the crystal 79 meV per atom above its competing phases of other formulas, so it is taken as level with them, which narrows the chemical potentials' range or fixes them.", "The following capture's numbers are only for information, and aren't settled, since the carrier is loosely trapped, and in GaN such a one's emission came out 0.8 eV too low. At a charge of 0 the defect can capture an electron from the conduction-band bottom, which frees 2.17 eV. The atoms then move, by 1.6 amu^½ Å in mass-weighted distance, and give 0.74 eV to phonons, so the emission peaks at 1.43 eV. Of that relaxation, 0.31 eV is the correction for the cell's size, mostly for the ions' polarisation beyond it. The motion and its forces are only those within the cell. By the forces that set off that motion, the phonons' mean energy is 66 meV, and so the Huang–Rhys factor is 11. That makes the band 0.52 eV wide at half its height in the cold, and 0.56 eV at 300 K. The two states' parabolas cross 0.69 eV up, which is the classical barrier to capture without light. Any error in HSE06's gap passes into these energies.", "By this method a hole also traps itself in the perfect crystal, by 0.60 eV, so no more than the rest of its depth binds it to the defect.", "These numbers aren't settled, and are only for information. Counted from the valence-band top, the runs put the level (+1/0) at 0.03 eV.", "O₂ is taken as no richer than at 1000 K and 1 bar, and all else is at 0 K. With the Fermi level less than 1.05 eV below the conduction-band bottom its energy is below zero, so it would form until it had pushed the Fermi level back. No growth is in equilibrium with so unstable a crystal. Its own atoms' chemical potentials are on average 0.08 eV higher than those that are used, and one element's may be many times that, which would shift the formation energies, but not the levels."]}, "run_times": {"this_property": ["Our DFT code, r²SCAN single point (20 atoms, 32 k-points): 7 s on 4 vCPUs (Intel Xeon).", "Our DFT code, HSE06 single point with band energies (20 atoms, 32 k-points, bands at 1 k-point): 53 s on 16 vCPUs (Intel Xeon).", "Our DFT code, r²SCAN single point with band energies (20 atoms, 5×5×5 k-mesh, bands at 4 k-points): 11 s on 4 vCPUs (Intel Xeon).", "Our DFT code, r²SCAN DFPT Γ-point phonons, permittivity and Born charges with their ground state (20 atoms, 4×4×4 k-mesh, further k-points of its own for the field's response): 71 s on 16 vCPUs (Intel Xeon).", "Our DFT code, r²SCAN DFPT Γ-point phonons with their ground state (20 atoms, 256 k-points): 1.7 min on 16 vCPUs (Intel Xeon).", "pydefect, finite-size charge corrections, 12 runs: 1 to 3 s each on 4 vCPUs (AMD EPYC), summing to 32 s.", "Its runs, timed or not, include those on the perfect crystal, and any on an element, but not those behind its hull of competing phases."]}}